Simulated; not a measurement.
{"formula": "MgSiO3", "space_group": "Pbcn", "property": "spin–orbit splittings at the band edges", "method": {"name": "r²SCAN with spin–orbit coupling", "program": "dft", "known_error": "In our tests on 11 semiconductors with no atom heavier than tellurium, r²SCAN's split-off energies were typically 5% under the measured ones (in Carrier and Wei, arXiv:cond-mat/0403409), while its gaps are usually too narrow, and its spin splittings have had only one test against measurement (Sakano et al., arXiv:1205.3005)."}, "notes": ["The bands, and so the gap, were made self-consistent with spin–orbit coupling, with no atom moved.", "The crystal has an inversion, which with time reversal keeps every level twofold, so no band's spins are split.", "The remaining notes are on the crystal's structure and ground state.", "A real form can lie above another if it is made at high pressure or temperature. DFT can also misrank two forms, as r²SCAN puts rutile above anatase, and hcp Co above bcc.", "The gap in r²SCAN is typically 20 to 30% too narrow, by our tests."], "caution": "The crystal's structure or ground state is in some doubt; see the notes after the results.", "structure": {"cell": {"a": 9.264, "b": 8.727, "c": 5.318}, "sites": [["Mg", "4c", 0, 0.0962, 0.25], ["Mg", "4c", 0, 0.7372, 0.25], ["Si", "8d", 0.2078, 0.4088, 0.0662], ["O", "8d", 0.1181, 0.0939, 0.5783], ["O", "8d", 0.123, 0.2502, 0.0696], ["O", "8d", 0.1505, 0.5247, 0.2899]], "relaxed_in": "r²SCAN", "starting_structure": "a calculated one from the Materials Project"}, "values": {"r²SCAN_gap_without_the_coupling_eV": 5.54, "r²SCAN_gap_with_the_coupling_eV": 5.54, "valence_top_at": "Γ", "conduction_bottom_at": "Γ", "valence_spin_splitting_meV": 0, "valence_spin_splitting_coefficient_α_eV_Å": 0, "conduction_spin_splitting_meV": 0, "conduction_spin_splitting_coefficient_α_eV_Å": 0}, "measured": ["Measured on MgSiO3 (enstatite, Pbca): band gap 8.8 eV (300 K, normal-incidence specular reflectance)."], "ground_state": {"method": "r²SCAN", "program": "dft", "energy_above_hull_meV_per_atom": 6, "magnetic_order": "none"}, "notes_on_the_results": {"notes": ["Without the coupling, neither edge is a threefold level that lies clear of the other bands, so no split-off energy is given.", "The remaining notes are on the crystal's structure and ground state.", "The crystal's relaxation moved far from the starting structure.", "The crystal lies 6 meV per atom above another structure of this formula, a measured one (COD 1548551) in space group P2_1/c."]}, "run_times": {"this_property": ["r²SCAN+SOC single point with band energies (40 atoms, 24 k-points, with a search for the band edges over many further k-points): 25 s on 16 vCPUs (AMD EPYC)."]}}